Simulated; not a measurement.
{"formula": "NiGeAs", "space_group": "Pmn2_1", "property": "Bader charges", "method": {"name": "r²SCAN, with Bader's analysis of the density", "program": "our DFT code", "known_error": "In our tests on over 100 crystals, our DFT code's and VASP's mean charges of an element differed by 0.01 e in the median, and by about 0.3 e at most, in perchlorates, where our DFT code's match a calculation with all the electrons."}, "notes": ["A Bader charge is not an oxidation state: in a salt it's usually smaller, and in an alloy it also counts how the atoms share the space.", "Our own script averages the atoms' charges, and gives any maximum of the density on a bond between two like atoms of a non-metal or metalloid to those atoms.", "Electrons between the atoms, as in an electride, count as an atom's unless the density has a maximum there."], "structure": {"cell": {"a": 2.995, "b": 5.266, "c": 5.946}, "sites": [["Ni", "2a", 0, 0.2416, 0], ["Ge", "2a", 0, 0.4352, 0.3637], ["As", "2a", 0, 0.0719, 0.6318]], "relaxed_in": "r²SCAN", "starting_structure": "a calculated one from the Alexandria database"}, "values": {"mean_charges_e": {"Ni": -0.07, "Ge": 0.25, "As": -0.18}, "mean_basin_volumes_Å3": {"Ni": 12.0, "Ge": 16.5, "As": 18.4}}, "ground_state": {"method": "r²SCAN", "program": "our DFT code", "energy_above_hull_meV_per_atom": 37, "magnetic_order": "none"}, "run_times": {"this_property": ["Our DFT code, r²SCAN single point with Bader charges (6 atoms, 924 k-points): 66 s on 4 vCPUs (Intel Xeon)."]}}